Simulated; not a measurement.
{"formula": "Ba2TiSnO6", "space_group": "Fm-3m", "property": "point defect", "of": {"defect": "interstitial H"}, "method": {"name": "HSE06 supercell at one k-point, with the atoms held where r²SCAN left them after a search in PBEsol, and corrected for its size", "program": "VASP 6.6.1, with our DFT code for the band gap and the permittivities, and pydefect 0.10.1 for the correction"}, "notes": ["Charges from +1 to −1 were calculated, in a supercell of 60 atoms whose images lie 9.9 Å apart. There, at one mean-value k-point, away from Γ, VASP relaxed ten defect structures with PBEsol, and then, with r²SCAN, the best at each charge that the defect held. A relaxation stops, often at its first step in the second functional, once it is predicted to gain under 4 meV more in the first or 8 meV in the second, and that gain is counted. One that runs out of steps may have up to 50 meV left. The size correction (after Kumagai and Oba) uses a static permittivity of 30.", "Only its likeliest places were calculated, so a lower one may have been missed. Only the nearest neighbours are listed, so longer bonds may be left out.", "The remaining notes are on the crystal's structure and ground state.", "In a wide-gap oxide of Ti, V, Nb, Ta, Mo or W, the gap in r²SCAN is typically 0 to 15% below the measured edge of absorption, by our tests."], "caution": "Some of these results are doubtful; see the notes after them.", "structure": {"cell": {"a": 8.124}, "sites": [["Ba", "8c", 0.25, 0.25, 0.25], ["Ti", "4a", 0, 0, 0], ["Sn", "4b", 0.5, 0.5, 0.5], ["O", "24e", 0.2441, 0, 0]], "relaxed_in": "r²SCAN", "starting_structure": "a calculated one from the Alexandria database"}, "values": {"host_band_gap_eV": 4.48, "stable_charges": [1, 0, -1], "further_charges_may_be_stable": true, "transition_levels": [{"charges": "+1/0", "above_valence_band_eV": 3.71, "below_conduction_band_eV": 0.77}, {"charges": "0/-1", "above_valence_band_eV": 4.42, "below_conduction_band_eV": 0.07}]}, "ground_state": {"method": "r²SCAN", "program": "our DFT code", "energy_above_hull_meV_per_atom": 0, "magnetic_order": "none"}, "notes_on_the_results": {"notes": ["VASP then ran HSE06 on five of the defect's structures and on the perfect cell, with the atoms held. Those are the states that were stable in r²SCAN or might become so, and the hybrid hasn't tested any other charge. The valence-band top is the perfect cell's highest level, moved by r²SCAN's step from its k-point to the true top, and the gap of 4.5 eV is HSE06's by our DFT code. These values leave out spin–orbit coupling, which hardly changes the ground state's gap.", "As the Fermi level rises through the gap, the defect's charge goes from +1 to 0, then −1. (+1/0) lies 3.71 eV above the valence-band top and 0.77 eV below the conduction-band bottom. (0/−1) lies 4.42 eV above the valence-band top and 0.07 eV below the conduction-band bottom.", "Counting from the valence-band top, the study from r²SCAN's energies, in the same gap, has (+1/0) at 3.62 eV. That study's energy at a charge of 0 isn't plain r²SCAN's, whose self-interaction tends to spread a carrier. The trapped electron's energy is taken from its orbital, as calculated in the same structure without that carrier.", "At a charge of +1, it has 1 O at 0.99 Å. At a charge of 0, with one unpaired electron and 91% of the atoms' spin on one Ti, it has 1 O at 0.99 Å. At a charge of −1, it has 1 O at 1.01 Å.", "With self-interaction taken out, the study in r²SCAN traps an electron 0.86 eV from the conduction-band bottom, at a charge of 0. Methods can differ by half an eV or more on such a carrier, even on one structure.", "In r²SCAN the lowest state at a charge of −1 came from the proton's own structure, and lies 0.11 eV below the best from the other starting structures. From +1 to that state the H stays bonded to O, and one Sn–O bond lengthens from 2.11 to 2.43 Å.", "No starting structure put a second electron into the first one's distortion, so a state with two may lie lower than any here, which would deepen its level or add one.", "The level (0/−1) lies so near the conduction-band bottom that the charge −1 may not be stable. In the study in r²SCAN, the last electron at a charge of −1 is bound hardly more deeply, if at all, than one that traps itself in the perfect crystal, which gains 0.59 eV with its self-interaction avoided. So it may belong or pass to the host, and that charge may not be stable. In such a compound of Ti, HSE06's gap may be too wide as well as too narrow, and the levels' depths err with it."], "on_the_method": {"known_error": "This sort of defect wasn't checked systematically, but donors' levels deeper than 0.1 eV were 0.3 eV from measured ones on average, and anion vacancies' 0.5 eV."}}, "run_times": {"this_property": ["Our DFT code, HSE06 single point (10 atoms, 4×4×4 k-mesh): 8 s on 16 vCPUs (AMD EPYC).", "Our DFT code, r²SCAN single point with band energies (10 atoms, 5×5×5 k-mesh, bands at 4 k-points): 8 s on 4 vCPUs (Intel Xeon).", "Our DFT code, r²SCAN DFPT Γ-point phonons, permittivity and Born charges with their ground state (10 atoms, 4×4×4 k-mesh, further k-points of its own for the field's response): 24 s on 4 vCPUs (AMD EPYC).", "pydefect, finite-size charge corrections, 18 runs: 1 to 3 s each on 4 vCPUs, summing to 42 s.", "Its runs, timed or not, include those on the perfect crystal, and the semilocal search for the defect's structures."]}}